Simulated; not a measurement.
{"formula": "RhPt2Cu8", "space_group": "C2/m", "property": "Bader charges", "method": {"name": "r²SCAN, with Bader's analysis of the density", "program": "our DFT code", "known_error": "In our tests on over 100 crystals, our DFT code's and VASP's mean charges of an element differed by 0.01 e in the median, and by about 0.3 e at most, in perchlorates, where our DFT code's match a calculation with all the electrons."}, "notes": ["Sites are numbered by element in the order of the structure's list, and are given only where an element's atoms differ by 0.05 e or more.", "A Bader charge is not an oxidation state: in a salt it's usually smaller, and in an alloy it also counts how the atoms share the space.", "Our own script averages the atoms' charges, and gives any maximum of the density on a bond between two like atoms of a non-metal or metalloid to those atoms.", "Electrons between the atoms, as in an electride, count as an atom's unless the density has a maximum there.", "The values leave out spin–orbit coupling."], "values": {"mean_charges_e": {"Rh": -0.39, "Pt": -0.55, "Cu": 0.19}, "charges_of_unlike_sites_e": {"Cu1": 0.19, "Cu2": 0.21, "Cu3": 0.21, "Cu4": 0.13}, "mean_basin_volumes_Å3": {"Rh": 15.7, "Pt": 17.1, "Cu": 10.9}}, "structure": {"cell": {"a": 13.162, "b": 3.749, "c": 5.761, "beta": 104.88}, "sites": [["Rh", "2a", 0, 0, 0], ["Pt", "4i", 0.2753, 0, 0.355], ["Cu", "4i", 0.0879, 0, 0.4572], ["Cu", "4i", 0.1792, 0, 0.9088], ["Cu", "4i", 0.3641, 0, 0.8245], ["Cu", "4i", 0.4586, 0, 0.2747]], "relaxed_in": "r²SCAN", "starting_structure": "a calculated one from the Alexandria database"}, "ground_state": {"method": "r²SCAN", "program": "our DFT code", "energy_above_hull_meV_per_atom": 52, "magnetic_order": "none"}, "run_times": {"this_property": ["Our DFT code, r²SCAN single point with Bader charges (11 atoms, 720 k-points): 42 s on 16 vCPUs (Intel Xeon)."]}}